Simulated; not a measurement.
{"material": "amorphous La₀.₆Tm₀.₄O₁.₅ on 4H-SiC", "family": "amorphous insulators on GaN and silicon carbide", "design": {"channel": "4H-SiC", "host": "La", "guest": "Tm", "share": 0.4, "nitrogen": 0}, "what": "one cell of amorphous La₀.₆Tm₀.₄O₁.₅", "formula": "La23Tm15O57", "method": "Quenched from the melt with the learned potential PET-MAD, which also gave the vibrations, and relaxed with its cell in r²SCAN (our DFT code). The gap with vibrations is from one snapshot, so its difference from the gap at rest is noisy. A gap is at Γ. It passes over one filled level for every 20 anions, and up to as many empty ones that are spread over fewer than ten atoms. The optical permittivity is from r²SCAN in VASP.", "check_against_measurements": {"summary": "Barriers for holes were compared with 18 photoemission values from three groups, mostly of simple oxides on GaN. A change of insulator within one group's values was 0.63 eV off, against 1.03 eV for predicting no change, but among the metal oxides alone it was hardly better than predicting no change. Barriers for electrons failed the same check (1.6 eV off, no better than no change), and oxynitrides, the interface's own dipole and the other properties are unchecked.", "properties": {"barrier for holes": {"bar": "missed, with an error in a change of 0.63 eV, where 0.5 was allowed and predicting no change gives 1.03", "least_change_taken_as_resolved": "0.65 eV"}}, "failed": {"barrier for electrons": "an error in a change of 1.63 eV, against a bar of 0.50 and 1.60 for predicting no change"}}, "known_limit": "Against 12 measured cases on GaN and SiC, ten of this method's conduction edges were within about 0.8 eV, as often high as low. MgO's was about 3 eV too low, and that of an oxide of Al and Ti 1.5 eV too high. So a change in the barrier for electrons between insulators was no better than predicting none. Where our DFT code holds a lanthanide's 4f shell in the core, it uses pslibrary's PAW files with an added f projector. That projector was set by agreement with VASP, so a repeat in VASP isn't wholly independent.", "caveats": ["The learned potential treated Tm as Lu. DFT has Tm with its 4f shell in the core, so the edges leave out any 4f levels.", "By our own rule, a cell is partly crystallised if its cations' strongest Bragg peak is over half a perfect crystal's. Glassy ones have 0.15 to 0.4 of it, and some lie between.", "The hybrid's gaps of these glasses can miss those of real films by about 2 eV either way. Silica's is 9.9 eV against a measured 8.9 (Afanas'ev and Stesmans, 2000), and MgO's barriers on GaN are 2.3 eV for holes and 0.1 for electrons, against a measured 1.2 and 2.8 (Supardan and colleagues, 2019)."], "quench_ps": 14.1, "partly_crystallised": false, "density_g_cm3": 6.94, "optical_permittivity_zz": 3.994, "gap_ev": {"r2scan": 3.864, "hse06": 4.841, "dielectric_dependent_pbe0": 5.584, "dielectric_dependent_pbe0_with_vibrations": 5.499}, "cations": {"La": {"anions_around": 6.217, "median_bond_angstrom": 2.452}, "Tm": {"anions_around": 5.733, "median_bond_angstrom": 2.207}}, "largest_force_left_ev_angstrom": 0.015, "structure_from_learned_potential": {"lattice_angstrom": [[11.615, 0.0, 0.0], [0.0, 11.615, 0.0], [0.0, 0.0, 11.615]], "sites_fractional": [["O", 0.5965, 0.4679, 0.4258], ["La", 0.9325, 0.6412, 0.5924], ["O", 0.8667, 0.6059, 0.9332], ["O", 0.7897, 0.8979, 0.9987], ["La", 0.034, 0.2848, 0.0116], ["O", 0.6304, 0.6216, 0.2004], ["O", 0.8327, 0.1372, 0.0907], ["O", 0.2807, 0.3017, 0.631], ["O", 0.7402, 0.9132, 0.2338], ["O", 0.0797, 0.5716, 0.4657], ["O", 0.5627, 0.2368, 0.5379], ["O", 0.3022, 0.9297, 0.9614], ["O", 0.6282, 0.0961, 0.9491], ["La", 0.8464, 0.0174, 0.613], ["La", 0.4674, 0.283, 0.2595], ["La", 0.078, 0.2118, 0.6608], ["O", 0.865, 0.7111, 0.2004], ["Tm", 0.2193, 0.6424, 0.3616], ["O", 0.6817, 0.9535, 0.7483], ["O", 0.5029, 0.0711, 0.3066], ["La", 0.5279, 0.2657, 0.9208], ["La", 0.2767, 0.1064, 0.0828], ["La", 0.4662, 0.6264, 0.853], ["Tm", 0.4913, 0.5949, 0.3174], ["O", 0.065, 0.7889, 0.0319], ["Tm", 0.6798, 0.7845, 0.1097], ["O", 0.8362, 0.236, 0.6241], ["O", 0.9371, 0.8349, 0.5367], ["O", 0.8468, 0.4049, 0.3625], ["O", 0.0346, 0.4719, 0.7043], ["Tm", 0.6574, 0.5983, 0.5538], ["La", 0.8115, 0.7765, 0.8428], ["O", 0.6365, 0.6939, 0.9438], ["La", 0.6357, 0.0613, 0.1472], ["O", 0.5241, 0.7167, 0.4812], ["O", 0.4536, 0.7974, 0.7233], ["La", 0.3617, 0.1041, 0.6358], ["Tm", 0.1746, 0.458, 0.5811], ["O", 0.1858, 0.0385, 0.7144], ["O", 0.8773, 0.4632, 0.1425], ["O", 0.7227, 0.349, 0.8698], ["O", 0.9846, 0.9474, 0.318], ["Tm", 0.8554, 0.3743, 0.7475], ["Tm", 0.8399, 0.8386, 0.371], ["O", 0.1375, 0.5798, 0.2069], ["O", 0.5129, 0.5505, 0.6655], ["Tm", 0.7838, 0.5648, 0.2821], ["La", 0.1139, 0.9259, 0.8685], ["Tm", 0.3758, 0.6823, 0.594], ["O", 0.0612, 0.7419, 0.7452], ["O", 0.0061, 0.2503, 0.2221], ["Tm", 0.8119, 0.2805, 0.2122], ["O", 0.2846, 0.6421, 0.9466], ["La", 0.9452, 0.9464, 0.1299], ["Tm", 0.6006, 0.8545, 0.615], ["O", 0.3288, 0.5349, 0.4679], ["La", 0.2635, 0.7898, 0.0959], ["O", 0.2764, 0.2165, 0.2606], ["La", 0.1193, 0.116, 0.351], ["La", 0.7036, 0.4938, 0.0106], ["O", 0.535, 0.8949, 0.0827], ["O", 0.4863, 0.9804, 0.5386], ["La", 0.4481, 0.3945, 0.5705], ["O", 0.7182, 0.9365, 0.4846], ["La", 0.1209, 0.898, 0.5715], ["Tm", 0.1347, 0.5939, 0.8261], ["La", 0.5037, 0.9474, 0.8862], ["La", 0.2842, 0.4687, 0.0644], ["La", 0.8127, 0.095, 0.8952], ["O", 0.0216, 0.0756, 0.5369], ["O", 0.3978, 0.4653, 0.2321], ["O", 0.795, 0.6622, 0.4339], ["O", 0.2513, 0.0236, 0.4731], ["La", 0.0428, 0.4166, 0.3191], ["O", 0.477, 0.4612, 0.9593], ["O", 0.361, 0.7205, 0.2674], ["Tm", 0.9855, 0.6165, 0.0777], ["O", 0.783, 0.474, 0.6098], ["O", 0.7309, 0.7229, 0.6652], ["O", 0.6524, 0.3329, 0.1361], ["O", 0.9619, 0.2439, 0.8305], ["La", 0.3794, 0.9143, 0.3633], ["O", 0.0903, 0.4914, 0.9779], ["O", 0.24, 0.9539, 0.2192], ["O", 0.0963, 0.3155, 0.4796], ["O", 0.2703, 0.5691, 0.7031], ["Tm", 0.7403, 0.3287, 0.4904], ["O", 0.4595, 0.1875, 0.0897], ["O", 0.722, 0.1972, 0.3507], ["Tm", 0.6103, 0.0831, 0.4448], ["O", 0.2575, 0.7749, 0.4863], ["O", 0.2258, 0.2882, 0.0047], ["O", 0.4332, 0.1223, 0.8158], ["O", 0.93, 0.9634, 0.7869], ["O", 0.0715, 0.0668, 0.0096]]}, "structure_after_r2scan": {"lattice_angstrom": [[11.564, -0.223, 0.093], [-0.223, 11.567, 0.135], [0.093, 0.135, 11.886]], "sites_fractional": [["O", 0.6017, 0.4729, 0.4209], ["La", 0.9306, 0.6414, 0.5906], ["O", 0.8699, 0.6093, 0.9382], ["O", 0.7976, 0.8947, 0.9961], ["La", 0.0328, 0.2848, 0.0139], ["O", 0.6305, 0.6209, 0.1998], ["O", 0.8344, 0.1432, 0.0893], ["O", 0.2771, 0.3023, 0.6327], ["O", 0.7334, 0.9086, 0.2315], ["O", 0.0775, 0.5739, 0.4702], ["O", 0.558, 0.2352, 0.5256], ["O", 0.3012, 0.9323, 0.9606], ["O", 0.6302, 0.0939, 0.9442], ["La", 0.8435, 0.021, 0.6147], ["La", 0.4701, 0.2834, 0.2488], ["La", 0.0816, 0.2055, 0.6678], ["O", 0.8702, 0.7148, 0.201], ["Tm", 0.2179, 0.6501, 0.3638], ["O", 0.6825, 0.9474, 0.747], ["O", 0.5082, 0.0732, 0.3012], ["La", 0.5277, 0.2618, 0.912], ["La", 0.2725, 0.1039, 0.0838], ["La", 0.4688, 0.6158, 0.8459], ["Tm", 0.491, 0.5996, 0.3195], ["O", 0.0735, 0.7869, 0.0299], ["Tm", 0.6775, 0.7827, 0.1055], ["O", 0.8283, 0.2341, 0.6298], ["O", 0.9354, 0.837, 0.5349], ["O", 0.8498, 0.4094, 0.3653], ["O", 0.0282, 0.4773, 0.7088], ["Tm", 0.6562, 0.5963, 0.5547], ["La", 0.8124, 0.7738, 0.8395], ["O", 0.6358, 0.6905, 0.9417], ["La", 0.6341, 0.059, 0.1395], ["O", 0.527, 0.7149, 0.4858], ["O", 0.4533, 0.7911, 0.7241], ["La", 0.3677, 0.104, 0.63], ["Tm", 0.1697, 0.462, 0.5856], ["O", 0.1899, 0.0368, 0.7129], ["O", 0.8725, 0.4672, 0.1478], ["O", 0.7202, 0.3565, 0.8723], ["O", 0.9777, 0.959, 0.316], ["Tm", 0.8543, 0.3734, 0.7476], ["Tm", 0.8337, 0.8443, 0.3742], ["O", 0.1384, 0.5872, 0.2092], ["O", 0.5039, 0.5388, 0.6589], ["Tm", 0.7813, 0.566, 0.2856], ["La", 0.115, 0.9244, 0.8715], ["Tm", 0.3723, 0.6829, 0.5937], ["O", 0.0559, 0.7442, 0.7489], ["O", 0.0115, 0.2597, 0.2225], ["Tm", 0.8167, 0.2812, 0.2169], ["O", 0.2923, 0.6385, 0.9456], ["La", 0.9497, 0.9357, 0.1315], ["Tm", 0.5995, 0.8521, 0.6147], ["O", 0.322, 0.5407, 0.4685], ["La", 0.2743, 0.7864, 0.0942], ["O", 0.2784, 0.2069, 0.2565], ["La", 0.1126, 0.1215, 0.3555], ["La", 0.7034, 0.4924, 0.0153], ["O", 0.5329, 0.8885, 0.0754], ["O", 0.4849, 0.9769, 0.5364], ["La", 0.4418, 0.392, 0.5514], ["O", 0.7186, 0.938, 0.4859], ["La", 0.1189, 0.8993, 0.5771], ["Tm", 0.1292, 0.5952, 0.8294], ["La", 0.5041, 0.944, 0.8818], ["La", 0.287, 0.4679, 0.067], ["La", 0.8205, 0.0897, 0.8982], ["O", 0.0237, 0.0771, 0.5408], ["O", 0.3951, 0.4675, 0.2387], ["O", 0.7949, 0.6639, 0.434], ["O", 0.2498, 0.0295, 0.4709], ["La", 0.0449, 0.4213, 0.3254], ["O", 0.4773, 0.4548, 0.9631], ["O", 0.3662, 0.727, 0.272], ["Tm", 0.9871, 0.6164, 0.0819], ["O", 0.7826, 0.473, 0.6097], ["O", 0.728, 0.7189, 0.6674], ["O", 0.6541, 0.3292, 0.1472], ["O", 0.9625, 0.2467, 0.8318], ["La", 0.3711, 0.9214, 0.3617], ["O", 0.09, 0.4901, 0.9843], ["O", 0.2361, 0.9425, 0.2146], ["O", 0.0969, 0.3188, 0.4833], ["O", 0.2621, 0.5741, 0.7054], ["Tm", 0.7409, 0.3284, 0.4928], ["O", 0.4603, 0.1838, 0.0823], ["O", 0.7399, 0.196, 0.3617], ["Tm", 0.6129, 0.0815, 0.4386], ["O", 0.2554, 0.7788, 0.4886], ["O", 0.2264, 0.2891, 0.0096], ["O", 0.4414, 0.118, 0.8037], ["O", 0.9358, 0.9701, 0.7811], ["O", 0.0678, 0.0641, 0.007]]}, "run_times": ["r²SCAN and HSE06 on the channel's crystal in our DFT code (8 atoms): 8 s on 16 vCPUs (Intel Xeon).", "melt, quench and vibrations of the glass with PET-MAD, 6 runs (95 atoms): 952 to 1,703 s each on 4 vCPUs (AMD EPYC, Intel Xeon).", "r²SCAN relaxation of the glass in our DFT code, 6 runs (95 atoms): 260 to 1,126 s each on 16 vCPUs (Intel Xeon).", "levels of the glass in our DFT code, once with HSE06 and twice with dielectric-dependent PBE0, 6 runs (95 atoms): 362 to 819 s each on 16 vCPUs (Intel Xeon).", "melt and quench of the insulator on the channel with PET-MAD, 10 runs (265 atoms): 527 to 1,507 s each on 16 vCPUs (AMD EPYC, Intel Xeon).", "r²SCAN relaxation of the stack in our DFT code, 10 runs (361 atoms): 283 to 789 s each on 16 vCPUs (Intel Xeon)."]}